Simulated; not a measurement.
{"formula": "Ba2GaSbO6", "space_group": "Fm-3m", "property": "effective masses", "method": {"name": "r²SCAN without spin–orbit coupling or phonons, as the bare bands' conductivity masses, averaged over each edge's carriers at 300 K", "program": "The DFT code and BoltzTraP2 26.3.1"}, "notes": ["The distance to the next band is the least at one k-point, among the states within 0.1 eV of the edge.", "The remaining notes are on the crystal's structure and ground state.", "The gap in r²SCAN is typically 20 to 30% too narrow, by our tests."], "caution": "Some of these results are doubtful; see the notes after them.", "values": {"electron_mass_mₑ": 0.19, "electron_density_of_states_mass_mₑ": 0.18, "effective_density_of_conduction_states_at_300_K_per_cm3": 1.9e+18, "conduction_bottom_at": "Γ", "distance_to_the_next_conduction_band_eV": 4.57, "hole_mass_mₑ": 1.9, "hole_density_of_states_mass_mₑ": 6.4, "effective_density_of_valence_states_at_300_K_per_cm3": 4.1e+20, "valence_top_at": "Γ", "distance_to_the_next_valence_band_eV": 0.0}, "structure": {"cell": {"a": 8.059}, "sites": [["Ba", "8c", 0.25, 0.25, 0.25], ["Ga", "4a", 0, 0, 0], ["Sb", "4b", 0.5, 0.5, 0.5], ["O", "24e", 0.2513, 0, 0]], "relaxed_in": "r²SCAN", "starting_structure": "a calculated one from the Alexandria database"}, "ground_state": {"method": "r²SCAN", "program": "dft", "energy_above_hull_meV_per_atom": 0, "magnetic_order": "none"}, "notes_on_the_results": {"notes": ["Three bands meet at the valence top.", "The gap of these bands, 1.15 eV, is well under HSE06's with spin–orbit coupling, 2.14, so a light band's mass is probably too light."], "on_the_method": {"known_error": "These bands' gap is far from HSE06's, which our tests don't cover, and a light band's mass can then be off by a factor of two or more."}}, "run_times": {"this_property": ["r²SCAN single point with band energies, 3 runs (10 atoms, 4×4×4 k-mesh): from 7 s (bands at 22 k-points) to 13 s (bands at 125 k-points) on 4 vCPUs (AMD EPYC), summing to 28 s.", "r²SCAN single point with band energies, 3 runs (10 atoms, 4×4×4 k-mesh): from 6 s (bands at 320 k-points) to 11 s (bands at 250 k-points) on 16 vCPUs (AMD EPYC), summing to 25 s.", "BoltzTraP2, band interpolation and Boltzmann transport (10 atoms, 7 bands, 391 irreducible k-points): 16 s on 4 vCPUs (Intel Xeon).", "Together these used 9.6 vCPU-minutes."]}}